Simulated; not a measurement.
{"formula": "Ag2Hf(BO3)2", "space_group": "C2/m", "property": "band gap under pressure", "method": {"name": "r²SCAN, from cells of slightly less and more volume with the shape and atoms relaxed, at 0 K", "program": "dft", "known_error": "In our tests of r²SCAN on nine mostly stiff crystals without moments, the gap's dE/d ln V was on average 1.0 eV from the measured one and its dE/dP 7 meV per GPa, though a soft crystal's error per GPa can be many times that."}, "notes": ["The slopes leave out spin–orbit coupling, which can change them.", "The remaining notes are on the crystal's structure and ground state.", "r²SCAN puts Cu's and Ag's filled d levels too high, so such a compound's gap is typically 0.8 to 1.5 eV too narrow, and can close."], "caution": "Some of these results are doubtful; see the notes after them.", "structure": {"cell": {"a": 9.038, "b": 5.243, "c": 6.574, "beta": 123.99}, "sites": [["Ag", "4i", 0.1891, 0, 0.6345], ["Hf", "2a", 0, 0, 0], ["B", "4i", 0.4357, 0, 0.2233], ["O", "4i", 0.2727, 0, 0.1878], ["O", "8j", 0.0218, 0.2746, 0.2434]], "relaxed_in": "r²SCAN", "starting_structure": "a calculated one from the Alexandria database"}, "values": {"gap_slope_with_pressure_meV_per_GPa": 34.7, "gap_slope_with_log_volume_eV": -2.7, "least_direct_gap_slope_with_log_volume_eV": null, "hydrostatic_bulk_modulus_GPa": 77.9}, "ground_state": {"method": "r²SCAN", "program": "dft", "energy_above_hull_meV_per_atom": 41, "band_gap_eV": 1.79, "band_gap_with_spin_orbit_eV": 1.77, "magnetic_order": "none"}, "notes_on_the_results": {"notes": ["With 2% less and more volume (steps of 0.02 in ln V), and the shape and atoms relaxed, the pressure changes by +1.61 and −1.51 GPa, which is a bulk modulus of 77.9 GPa. Each 1% of volume changes a by 0.17%, b by 0.03% and c by 0.79%, and the angles too.", "The r²SCAN gap changes by +54 meV when squeezed and by −54 meV when stretched, so dE/d ln V is −2.70 eV and dE/dP is 34.7 meV per GPa.", "The least direct gap changes by +113 meV when squeezed and by −127 meV when stretched. Those make no single slope. The squeezed side alone gives a dE/d ln V of −5.67 eV and the stretched side −6.35, and neither counts as a result.", "A small strain leads to a lower energy, so the structure may be unstable, and these results are for it with its symmetry kept."]}, "run_times": {"this_property": ["r²SCAN relaxation in a fixed cell, 9 runs (11 atoms, 294 k-points): from 14 s (4 steps) to 33 s (7 steps) on 16 vCPUs (Intel Xeon), summing to 3.0 min.", "r²SCAN single point with band energies, 3 runs (11 atoms, bands at 70 k-points): from 9 s (72 k-points) to 15 s (75 k-points) on 4 vCPUs (Intel Xeon), summing to 38 s.", "Together these used 51 vCPU-minutes."]}}